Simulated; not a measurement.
{"formula": "AgAlP2S6", "space_group": "Fdd2", "property": "point defect", "of": {"defect": "Br on S's site", "site": ["S", "16b", 0.0205, 0.2442, 0.5043]}, "method": {"name": "r²SCAN supercell at one k-point, searched from several starting structures in PBEsol, corrected for its size, and set against HSE06's band edges", "program": "VASP 6.6.1, with our DFT code for the band edges and the permittivity, and pydefect 0.10.1 for the correction"}, "notes": ["Br₂ is taken as no richer than at 1000 K and 1 bar, and all else is at 0 K.", "The remaining notes are on the crystal's structure and ground state.", "r²SCAN puts Cu's and Ag's filled d levels too high, so such a compound's gap is typically 0.6 to 1.1 eV too narrow, and can close."], "caution": "Some of these results are doubtful; see the notes after them.", "structure": {"cell": {"a": 7.941, "b": 10.835, "c": 20.786}, "sites": [["Ag", "8a", 0, 0, 0], ["Al", "8a", 0, 0, 0.3304], ["P", "16b", 0.1132, 0.4408, 0.671], ["S", "16b", 0.0054, 0.2762, 0.8421], ["S", "16b", 0.0205, 0.2442, 0.5043], ["S", "16b", 0.0297, 0.265, 0.6643]], "relaxed_in": "r²SCAN", "starting_structure": "a guess, made by putting other elements into another crystal's structure, and relaxing or resizing it with learned potentials"}, "values": {"host_band_gap_eV": 3.16, "stable_charges": [1, -1], "further_charges_may_be_stable": true, "transition_levels": [{"charges": "+1/-1", "above_valence_band_eV": 1.73, "below_conduction_band_eV": 1.44}], "formation_energy_with_fermi_level_at_valence_band_top_eV": {"+1": 0.0, "0": 1.77, "-1": 3.45}, "formation_energy_with_fermi_level_in_mid_gap_eV": 1.58, "growth_for_these_energies": {"favours_the_defect": "most", "chemical_potentials_from_elements_at_0_K_eV": {"Br": -1.08, "S": -0.41}, "in_equilibrium_with": ["Br₂ gas at 1000 K and 1 bar", "solid AlPS₄ from the Materials Project", "solid AgP₁₀ (structure by analogy)", "solid AgAlS₂ from the Materials Project"]}, "capture_of_a_carrier": {"charge_before": -1, "captures": "hole", "zero_phonon_line_eV": 1.67, "relaxation_energy_eV": 0.65, "mean_phonon_energy_meV": 25, "huang_rhys_factor": 25.8, "classical_barrier_to_nonradiative_capture_eV": 0.4, "emission_peak_if_radiative_eV": 1.02, "emission_width_at_300_K_eV": 0.45}}, "ground_state": {"method": "r²SCAN", "program": "our DFT code", "energy_above_hull_meV_per_atom": 0, "magnetic_order": "none"}, "notes_on_the_results": {"notes": ["Charges from +1 to −1 were calculated, in a supercell of 60 atoms whose images lie 10.8 Å apart. There, at one mean-value k-point, away from Γ, VASP relaxed 14 defect structures with PBEsol, and then, with r²SCAN, the best at each charge that the defect held. A relaxation stops, often at its first step in the second functional, once it is predicted to gain under 4 meV more in the first or 8 meV in the second, and that gain is counted. One that runs out of steps may have up to 50 meV left. The size correction (after Kumagai and Oba) uses a static permittivity of 7.4 to 12.9 by axis. Of three sites it is on the one that is lowest at a charge of +1, by 0.00 and 0.11 eV in PBEsol. Its other charges were started only there, and on another site its levels may differ.", "Aligned by the mean electrostatic potential, HSE06's valence-band top lies 0.50 eV below r²SCAN's, and its conduction-band bottom 0.20 eV above r²SCAN's, whose gap is 2.46 eV with the supercell's settings. Unless it is said below, a deep level stays put while those edges move, so its depth changes by that edge's shift.", "The level (+1/−1) takes more than one electron at once, but there the charge 0 lies 0.05 eV higher, so near that a negative U isn't shown.", "At a charge of +1, it has 1 P at 2.31 Å and 1 Al at 2.74 Å, where S had 1 P at 2.05 Å and 1 Al at 2.41 Å, and one Ag atom has moved 1.3 Å away from the defect's site. At a charge of −1, it has 1 Al at 2.49 Å, 1 Ag at 2.83 Å and 1 P at 2.93 Å, where S had 1 P at 2.05 Å, 1 Al at 2.41 Å and 1 Ag at 2.78 Å, and lies 0.9 Å off the site, and 2 Ag atoms have moved 1.1 Å off their sites.", "At a charge of −1 the defect can capture a hole from the valence-band top, which frees 1.67 eV. The atoms then move, by 5.9 amu^½ Å in mass-weighted distance, and give 0.65 eV to phonons, so the emission peaks at 1.02 eV. Of that relaxation, 0.15 eV is the correction for the cell's size, mostly for the ions' polarisation beyond it. The motion and its forces are only those within the cell. By the forces that set off that motion, the phonons' mean energy is 25 meV, and so the Huang–Rhys factor is 26. That makes the band 0.30 eV wide at half its height in the cold, and 0.45 eV at 300 K. The two states' parabolas cross 0.40 eV up, which is the classical barrier to capture without light. Any error in HSE06's gap passes into these energies. This capture is at the level (0/−1), 1.67 eV above the valence-band top and 1.49 eV below the conduction-band bottom. That isn't among the levels above, since the state at a charge of 0 misses being stable by 0.05 eV where it comes nearest. In that state, with one unpaired electron and 76% of the atoms' spin on one P, one Br and one S, it has 1 Al at 2.50 Å and 1 P at 2.73 Å, where S had 1 P at 2.05 Å and 1 Al at 2.41 Å, and lies 0.5 Å off the site, and 2 Ag atoms have moved 1.0 to 1.1 Å off their sites. Stiff modes rule the phonons' mean energy, so the Huang–Rhys factor is a lower bound. The hole is taken from its band's edge, though by this method it first traps itself in this crystal, by perhaps 0.26 eV, which would lower the zero-phonon line by as much. In our tests in GaN, this method's emission peaks were 0.15 to 0.9 eV too low.", "At a charge of −1 at least one starting structure didn't settle, or rearranged the whole cell, and is left out.", "Only the nearest neighbours are listed, so longer bonds may be left out. HSE06 often makes so wide a gap too narrow, by a few tenths of an eV or, in the widest, by over 2 eV, so levels may lie further from one edge or both than is given, and one just inside the true gap may be missed. The edges' error also passes into the formation energies of charged states, and of those with a shallow or localised carrier.", "The remaining notes are on the crystal's structure and ground state.", "Only estimates put some other structures of this formula higher, so one may still be lower. They rest on stored DFT results in our DFT code's r²SCAN+rVV10, shifted by a fit to the scale of our DFT code's r²SCAN. Only the shift depends on structures that a learned potential relaxed."], "on_the_method": {"known_error": "Twenty donors' levels were 0.15 eV from measured ones on average, but the seven deeper than 0.1 eV were 0.4 off and the worst 1.4; formation energies were 0.5 eV off for Schottky and Frenkel pairs, nearly all in halides, and a like calculation of neutral oxygen vacancies was 0.8 eV off."}}, "run_times": {"this_property": ["Our DFT code, r²SCAN single point (20 atoms, 32 k-points): 20 s on 4 vCPUs (Intel Xeon).", "Our DFT code, HSE06 single point with band energies (20 atoms, 32 k-points, bands at 1 k-point): 3.0 min on 16 vCPUs (Intel Xeon).", "Our DFT code, r²SCAN single point with band energies (20 atoms, 63 k-points, bands at 4 k-points): 21 s on 4 vCPUs (Intel Xeon).", "Our DFT code, r²SCAN DFPT Γ-point phonons, permittivity and Born charges with their ground state (20 atoms, 32 k-points, further k-points of its own for the field's response): 69 s on 16 vCPUs (Intel Xeon).", "pydefect, finite-size charge corrections, 14 runs: 2 to 3 s each on 4 vCPUs (AMD EPYC), summing to 37 s.", "Its runs, timed or not, include those on the perfect crystal, and any on an element, but not those behind its hull of competing phases."]}}